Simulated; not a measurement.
{"material": "amorphous SiO₂/largely crystalline HfO₂ with an oxide layer of 50% Ce and 50% Yb, at 3.6×10¹⁴ cations/cm²", "family": "thinner and thicker dipole layers between amorphous silica and largely crystalline hafnia", "design": {"dopant": "Ce", "codopant": "Yb", "share": 50, "cations": 4}, "added_cations_1e14_per_cm2": {"Ce": 1.81, "Yb": 1.81}, "method": "Learned potentials made this structure. NEP89 quenched the two films, and PET-MAD relaxed them, and then, with every mass set to 25 u, melted the middle of the stack at 5000 K, held it at 3200 K for 4.5 ps, cooled it to 1400 K in 9 ps and then to 100 K, and relaxed it. r²SCAN in VASP at 420 eV (PAW, Γ point, dipole correction) then relaxed it for up to 12 steps, towards 0.12 eV/Å. Atoms tagged 0 stayed where the potentials put them, and those tagged 2 moved as one body. A threshold shift is the vacuum step of a blank, which is the same stack with a layer of HfO₂, less this stack's. The learned potential is poor for open 4f shells, so it melted Lu in place of Yb, and only the DFT relaxation tells the two apart. There Yb is trivalent, with its 4f electrons held in the core, so their levels are left out of the gap. Our DFT code has no PAW file of Eu, Gd or Yb with 4f in the core, so VASP calculated these cells. The undoped ones are our DFT code's. The blank's layer has as many cations as this one. What HSE06 adds to the blank is taken from a blank with eight. No cell was tested for whether bonds still join the silica to the hafnia.", "check_against_measurements": "At this dose the method failed its check. With La, Al and Y, mean shifts from the blank were 0.165 V off, where predicting no shift gives 0.166, though the three came out in the measured order. From the stack with no layer, which wasn't the check's zero, they were 0.05 V off. The measured values were interpolated or scaled from other doses, and the other elements and quantities are unchecked at this one. No measured shift was compared for Ce. No measured shift was compared for Yb.", "limits": "There is no silicon channel, gate metal or fixed charge, and the layer was put at the interface by hand. The potentials have no explicit long-range electrostatics. PET-MAD's energies favour large dipoles more than r²SCAN's do, so it probably exaggerates differences between layers. The slab's free faces can set its gap. The melt's height is fixed by an assumed volume for each oxide, which the added thickness mostly repeats.", "note": "This is one small glass. Its step scatters from glass to glass by 0.6 to 1.2 V, depending on the layer, so only the mean of many is a prediction. A state's shares are of its weight inside VASP's PAW spheres, and another division would give other shares.", "zero_of_the_shifts": "The blank only adds HfO₂ to HfO₂, which should shift nothing, yet its vacuum step lies 0.21 ± 0.05 V from that of the stack with no layer, for an unknown cause. So the zero of these shifts is unsure by about that much, and those from the blank were mostly more negative than the measured ones.", "threshold_shift_of_all_cells_V": {"mean": -0.228, "standard_error": 0.074, "cells": 122, "mean_from_the_stack_with_no_layer": -0.015}, "r2SCAN": {"vacuum_step_hafnia_less_silica_eV": -0.945, "slab_gap_eV": 1.094, "highest_filled_state_shares": {"Si": 0.0, "O": 0.92, "Hf": 0.07, "Ce": 0.0, "Yb": 0.01}, "lowest_empty_state_shares": {"Si": 0.0, "O": 0.01, "Hf": 0.0, "Ce": 0.99, "Yb": 0.0}, "threshold_shift_V": 0.279, "largest_force_left_eV_per_angstrom": 0.099, "dopants": {"Ce": {"effective_coordination_number": 4.6, "oxygen_bond_angstrom": 2.197, "share_of_its_oxygens_on_Si": 0.6, "share_of_its_oxygens_on_Hf": 0.5}, "Yb": {"effective_coordination_number": 6.24, "oxygen_bond_angstrom": 2.219, "share_of_its_oxygens_on_Si": 0.23, "share_of_its_oxygens_on_Hf": 0.92}}, "Si_O_Si_bridges": 41, "oxygens_on_one_Si": 14, "O_O_bonds": 0}, "structure_from_the_learned_potentials": {"cell_angstrom": [10.5, 10.5, 28.0], "elements": "Si O Si O O O O O O Si O O Si O O O Si O O O Si O O O Si O O O O O Si O Si Si Si Si Si Si O O O O O Si Si O O O Si O O Si O Si Si O O Si O Si O O O O Si O O O O O Si O O O O Hf O O O O Hf O O Hf O Hf Hf O O O O O Hf O Hf O Hf O Hf Hf Hf O Hf O Hf O Hf O Hf O O Hf O O Hf O Hf O O O O O O Hf Hf Hf Hf O O O O Hf O O O O O O O O O Hf O O Ce O O Ce Yb O O Yb O O O", "tags": "11010110011110111000000011111010111100011100100100101001100110111001000112222112122212121111211211121212221122211211221112111221122222221111221211111111111", "positions_angstrom": [[9.125, 3.525, 14.483], [0.239, 8.974, 11.808], [9.562, 9.841, 6.524], [7.789, 4.41, 18.51], [8.583, 8.67, 5.916], [8.699, 3.585, 16.059], [7.58, 9.631, 18.107], [3.155, 3.699, 8.079], [9.185, 4.072, 5.819], [8.516, 6.394, 14.233], [2.153, 0.069, 9.931], [9.744, 10.277, 13.765], [7.964, 8.386, 9.631], [2.905, 9.26, 7.811], [3.87, 8.476, 10.067], [5.355, 3.287, 9.667], [2.532, 9.09, 9.377], [1.441, 1.63, 7.514], [7.373, 2.01, 5.998], [2.531, 6.176, 7.529], [7.741, 3.559, 6.45], [5.068, 5.57, 7.808], [2.299, 7.861, 5.588], [6.284, 1.317, 8.27], [0.47, 10.314, 12.697], [1.454, 2.73, 9.83], [6.632, 8.706, 10.498], [6.575, 4.518, 11.757], [3.899, 7.279, 15.347], [8.574, 0.166, 7.54], [6.145, 5.892, 12.588], [7.752, 3.458, 8.105], [5.138, 8.504, 11.104], [6.757, 2.633, 9.175], [7.01, 2.924, 12.11], [6.85, 9.15, 16.685], [7.122, 0.737, 7.013], [2.515, 6.272, 5.911], [0.587, 4.054, 7.534], [1.938, 10.442, 13.416], [5.582, 2.177, 12.488], [3.452, 5.4, 9.972], [2.121, 0.061, 5.61], [1.067, 1.28, 5.946], [9.461, 9.187, 14.945], [4.037, 5.784, 5.434], [10.129, 0.573, 5.611], [1.176, 8.191, 9.587], [3.575, 5.255, 8.363], [0.416, 9.106, 7.035], [0.065, 2.745, 14.446], [7.108, 8.424, 6.614], [9.509, 7.672, 14.354], [5.492, 5.781, 6.248], [1.964, 9.177, 6.485], [9.081, 7.29, 10.257], [9.396, 5.053, 13.95], [1.657, 3.068, 8.251], [7.347, 8.009, 8.174], [1.697, 1.39, 10.728], [9.158, 9.541, 9.712], [6.373, 9.893, 6.455], [1.766, 7.688, 13.67], [3.014, 1.772, 11.617], [10.262, 8.479, 10.357], [0.985, 2.749, 5.236], [1.237, 5.369, 5.363], [7.534, 2.392, 10.632], [6.233, 7.219, 5.982], [6.572, 4.59, 5.922], [0.334, 4.105, 5.934], [7.483, 6.668, 12.987], [0.297, 4.389, 18.011], [2.361, 8.175, 20.943], [0.598, 3.242, 22.758], [4.11, 7.062, 21.23], [5.856, 5.655, 20.744], [9.495, 6.899, 17.146], [5.028, 5.219, 13.538], [7.614, 0.435, 22.695], [6.125, 0.467, 18.601], [4.106, 3.246, 22.756], [0.605, 0.433, 22.701], [4.104, 1.811, 21.232], [9.387, 1.293, 17.137], [0.61, 7.059, 21.236], [0.896, 6.227, 17.36], [7.602, 3.245, 22.754], [2.473, 4.143, 13.02], [3.597, 2.199, 14.691], [0.142, 9.486, 16.04], [5.548, 5.221, 17.605], [9.352, 4.394, 22.331], [2.202, 2.434, 16.904], [4.189, 6.714, 17.278], [2.348, 0.398, 20.746], [7.547, 6.13, 17.447], [4.11, 10.247, 14.817], [5.883, 3.621, 18.771], [2.352, 4.394, 22.332], [0.693, 0.695, 17.418], [5.854, 2.926, 20.936], [1.881, 3.394, 14.798], [4.103, 5.686, 22.698], [0.6, 1.808, 21.229], [4.116, 8.494, 22.758], [9.208, 3.073, 17.971], [0.673, 7.158, 19.145], [5.855, 4.396, 22.326], [7.61, 8.494, 22.756], [5.861, 8.178, 20.935], [2.676, 9.141, 18.855], [1.725, 5.236, 15.463], [9.353, 5.654, 20.751], [2.171, 3.54, 18.686], [4.189, 10.483, 18.78], [9.363, 9.647, 22.327], [9.364, 8.176, 20.943], [2.791, 5.274, 17.885], [0.633, 2.092, 19.022], [2.538, 10.369, 16.927], [0.615, 8.491, 22.764], [4.8, 9.688, 12.138], [4.036, 0.743, 13.097], [4.036, 1.101, 16.345], [7.605, 1.81, 21.225], [5.863, 9.644, 22.326], [5.525, 2.147, 17.413], [0.716, 9.8, 18.789], [5.858, 0.402, 20.744], [7.601, 5.687, 22.703], [7.61, 7.061, 21.231], [4.107, 0.435, 22.7], [2.351, 2.922, 20.946], [9.359, 0.401, 20.74], [2.346, 5.65, 20.748], [2.29, 7.835, 17.197], [5.735, 10.311, 16.646], [7.407, 2.006, 19.114], [6.142, 7.724, 16.964], [0.604, 5.683, 22.708], [2.362, 9.644, 22.332], [4.025, 7.603, 19.077], [9.352, 2.929, 20.938], [3.043, 6.239, 13.652], [7.937, 9.304, 15.518], [5.176, 6.998, 11.802], [4.08, 3.813, 11.278], [9.434, 8.448, 18.732], [4.015, 2.97, 19.246], [7.553, 6.107, 15.461], [2.38, 8.983, 15.22], [0.417, 1.086, 11.659], [8.05, 2.886, 13.37], [7.748, 7.172, 19.141]]}, "structure_after_r2SCAN": {"cell_angstrom": [10.5, 10.5, 28.0], "elements": "Si O Si O O O O O O Si O O Si O O O Si O O O Si O O O Si O O O O O Si O Si Si Si Si Si Si O O O O O Si Si O O O Si O O Si O Si Si O O Si O Si O O O O Si O O O O O Si O O O O Hf O O O O Hf O O Hf O Hf Hf O O O O O Hf O Hf O Hf O Hf Hf Hf O Hf O Hf O Hf O Hf O O Hf O O Hf O Hf O O O O O O Hf Hf Hf Hf O O O O Hf O O O O O O O O O Hf O O Ce O O Ce Yb O O Yb O O O", "tags": "11010110011110111000000011111010111100011100100100101001100110111001000112222112122212121111211211121212221122211211221112111221122222221111221211111111111", "positions_angstrom": [[9.201, 3.578, 14.392], [0.264, 9.014, 11.774], [9.562, 9.841, 6.524], [7.836, 4.485, 18.349], [8.583, 8.67, 5.916], [8.788, 3.651, 15.965], [7.63, 9.701, 17.981], [3.155, 3.699, 8.079], [9.185, 4.072, 5.819], [8.571, 6.439, 14.123], [2.178, 0.084, 9.927], [9.781, 10.339, 13.708], [8.001, 8.381, 9.618], [2.905, 9.26, 7.811], [3.922, 8.508, 10.04], [5.362, 3.301, 9.647], [2.563, 9.104, 9.379], [1.441, 1.63, 7.514], [7.373, 2.01, 5.998], [2.531, 6.176, 7.529], [7.741, 3.559, 6.45], [5.068, 5.57, 7.808], [2.299, 7.861, 5.588], [6.284, 1.317, 8.27], [0.51, 10.355, 12.655], [1.459, 2.748, 9.824], [6.687, 8.725, 10.5], [6.609, 4.53, 11.698], [3.914, 7.325, 15.254], [8.574, 0.166, 7.54], [6.174, 5.908, 12.525], [7.752, 3.458, 8.105], [5.184, 8.531, 11.08], [6.761, 2.633, 9.165], [7.047, 2.942, 12.075], [6.886, 9.22, 16.565], [7.122, 0.737, 7.013], [2.515, 6.272, 5.911], [0.587, 4.054, 7.534], [1.987, 10.479, 13.363], [5.614, 2.201, 12.459], [3.468, 5.404, 9.977], [2.121, 0.061, 5.61], [1.067, 1.28, 5.946], [9.51, 9.224, 14.864], [4.037, 5.784, 5.434], [10.129, 0.573, 5.611], [1.224, 8.179, 9.596], [3.575, 5.255, 8.363], [0.416, 9.106, 7.035], [0.148, 2.805, 14.349], [7.108, 8.424, 6.614], [9.553, 7.723, 14.236], [5.492, 5.781, 6.248], [1.964, 9.177, 6.485], [9.12, 7.286, 10.241], [9.452, 5.101, 13.83], [1.657, 3.068, 8.251], [7.347, 8.009, 8.174], [1.735, 1.417, 10.712], [9.199, 9.534, 9.671], [6.373, 9.893, 6.455], [1.788, 7.776, 13.603], [3.064, 1.798, 11.584], [10.298, 8.477, 10.339], [0.985, 2.749, 5.236], [1.237, 5.369, 5.363], [7.552, 2.381, 10.605], [6.233, 7.219, 5.982], [6.572, 4.59, 5.922], [0.334, 4.105, 5.934], [7.514, 6.695, 12.892], [0.358, 4.454, 17.909], [2.428, 8.241, 20.792], [0.665, 3.307, 22.607], [4.177, 7.127, 21.078], [5.923, 5.72, 20.593], [9.547, 6.969, 17.028], [5.035, 5.215, 13.439], [7.681, 0.5, 22.544], [6.202, 0.555, 18.466], [4.173, 3.311, 22.605], [0.672, 0.498, 22.55], [4.171, 1.876, 21.08], [9.452, 1.371, 17.038], [0.677, 7.124, 21.085], [0.934, 6.286, 17.261], [7.669, 3.31, 22.603], [2.532, 4.177, 12.942], [3.648, 2.234, 14.605], [0.183, 9.527, 15.966], [5.593, 5.31, 17.512], [9.419, 4.46, 22.18], [2.26, 2.517, 16.793], [4.222, 6.776, 17.179], [2.415, 0.464, 20.595], [7.578, 6.214, 17.335], [4.153, 10.286, 14.772], [5.941, 3.703, 18.642], [2.419, 4.459, 22.18], [0.749, 0.777, 17.322], [5.921, 2.992, 20.785], [1.95, 3.438, 14.734], [4.17, 5.751, 22.546], [0.667, 1.874, 21.078], [4.183, 8.559, 22.607], [9.26, 3.142, 17.87], [0.726, 7.224, 19.015], [5.922, 4.461, 22.174], [7.677, 8.56, 22.605], [5.928, 8.244, 20.783], [2.728, 9.228, 18.736], [1.774, 5.275, 15.369], [9.42, 5.72, 20.599], [2.231, 3.622, 18.578], [4.259, 10.579, 18.619], [9.43, 9.712, 22.176], [9.43, 8.242, 20.792], [2.842, 5.347, 17.776], [0.712, 2.155, 18.904], [2.576, 10.45, 16.844], [0.682, 8.556, 22.612], [4.84, 9.71, 12.117], [4.067, 0.76, 13.067], [4.091, 1.159, 16.279], [7.672, 1.876, 21.074], [5.93, 9.709, 22.175], [5.585, 2.227, 17.301], [0.777, 9.876, 18.68], [5.924, 0.467, 20.593], [7.668, 5.752, 22.552], [7.677, 7.127, 21.079], [4.174, 0.5, 22.548], [2.418, 2.988, 20.795], [9.426, 0.466, 20.588], [2.413, 5.716, 20.597], [2.333, 7.902, 17.105], [5.814, 10.415, 16.515], [7.482, 2.083, 18.98], [6.171, 7.799, 16.844], [0.671, 5.749, 22.557], [2.428, 9.709, 22.18], [4.081, 7.697, 18.948], [9.419, 2.994, 20.787], [3.051, 6.316, 13.542], [7.982, 9.34, 15.408], [5.202, 7.018, 11.753], [4.126, 3.826, 11.293], [9.499, 8.53, 18.593], [4.077, 3.054, 19.105], [7.614, 6.151, 15.359], [2.428, 9.028, 15.171], [0.446, 1.132, 11.633], [8.104, 2.924, 13.313], [7.81, 7.259, 19.006]]}, "run_times": ["melt and quench of 2 cells with the learned potential PET-MAD, 64 runs (155 atoms): 1,972 to 4,486 s each on 4 vCPUs (AMD EPYC, Intel Xeon).", "r²SCAN relaxation in VASP, 128 runs (155 atoms): 1,279 to 12,850 s each on 16 vCPUs (AMD EPYC, Intel Xeon).", "HSE06 single point in VASP, 4 runs (155 atoms): 1,274 to 2,523 s each on 16 vCPUs (AMD EPYC, Intel Xeon)."]}